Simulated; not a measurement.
{"formula": "ScIr2", "space_group": "Fd-3m", "property": "surface energy and work function", "of": {"face": "(1 1 0)", "terminations": ["ScIr, with Ir at 1.30 Å beneath it as cut", "Ir, with ScIr at 1.30 Å beneath it as cut"]}, "method": {"name": "r²SCAN on a slab", "program": "dft", "known_error": "In our r²SCAN tests, work functions were 0.2 eV too low on average and up to 0.7 (37 faces of 16 crystals), and five elements' mean surface energies within 21% of measurement; compounds' are untested."}, "notes": ["The surface stress is rough: in our test on one face of a metal, it went from 0.8 to 1.9 N/m with the mesh and the thickness.", "The cut breaks 36.6 Sc–Ir (3.05 Å), 15.7 Ir–Ir (2.60 Å) and 5.2 Sc–Sc (3.19 Å) bonds per nm², for the two new faces together.", "The slab's two sides differ, so its energy and stress are their means, and any pair of numbers is in the order of the terminations.", "The slab is bare and stoichiometric. A learned potential (PET-OMat) chose its cut and starting positions, from which r²SCAN relaxed it, with its middle held. A reconstruction may have been missed, and no other thickness was tried.", "The values leave out spin–orbit coupling.", "The remaining notes are on the crystal's structure and ground state.", "A real form can lie above another if it is made at high pressure or temperature. DFT can also misrank two forms, as r²SCAN puts rutile above anatase, and hcp Co above bcc."], "caution": "The crystal's structure or ground state is in some doubt; see the notes after the results.", "structure": {"origin_choice": 2, "cell": {"a": 7.359}, "sites": [["Sc", "8a", 0.125, 0.125, 0.125], ["Ir", "16d", 0.5, 0.5, 0.5]], "relaxed_in": "r²SCAN", "starting_structure": "a measured one from the Crystallography Open Database", "slab": {"atoms": 30, "thickness_A": 13.0, "surface_cell": {"a": 5.2, "b": 7.36, "gamma": 90.0}}}, "values": {"mean_surface_energy_J_per_m2": 2.27, "work_function_eV": [3.88, 4.81], "mean_tensile_surface_stress_averaged_over_directions_N_per_m": 2.3, "outer_atoms_move_out_from_slab_middle_A": [{"Sc": -0.34, "Ir": -0.31}, {"Ir": -0.18}]}, "ground_state": {"method": "r²SCAN", "program": "dft", "energy_above_hull_meV_per_atom": 37, "magnetic_order": "none"}, "notes_on_the_results": {"notes": ["Another cut of this face gives 2.28 J/m², as the mean of its two sides.", "Another cut of this face gives 2.27 J/m².", "The remaining notes are on the crystal's structure and ground state.", "The crystal lies 37 meV per atom above another structure of this formula, one from OQMD in space group P6_3/mmc."]}, "run_times": {"this_property": ["The learned potential PET-OMat, first guess at the structure, which DFT may not use (6 atoms): 9 s on 4 vCPUs (AMD EPYC).", "The learned potential PET-OMat, screening and relaxations of candidate slabs, 4 runs (at most 112 atoms): from 62 s (1 face) to 4.0 min (7 faces) on 16 vCPUs, summing to 7.9 min.", "r²SCAN relaxation in a fixed cell, 9 runs (cell with vacuum): from 13 s (24 atoms, 49 k-points, 5 steps) to 3.0 min (60 atoms, 21 k-points, 6 steps) on 16 vCPUs, summing to 10 min.", "r²SCAN single point, 11 runs: from 14 s (24 atoms, 121 k-points, cell with vacuum) to 97 s (12 atoms, 1,100 k-points) on 16 vCPUs, summing to 9.2 min.", "r²SCAN single point, 4 runs: from 34 s (6 atoms, 1,936 k-points) to 2.8 min (12 atoms, 1,056 k-points) on 4 vCPUs, summing to 4.9 min.", "r²SCAN single point (48 atoms, 66 k-points, cell with vacuum): 6 s on one H100 GPU.", "Together these used 7.6 vCPU-hours and 6 s of an H100.", "These runs were for 9 cuts of its faces together."]}}